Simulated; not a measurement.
{"formula": "TiIr4Zn3", "space_group": "I4/mmm", "property": "Bader charges", "method": {"name": "r²SCAN, with Bader's analysis of the density", "program": "our DFT code", "known_error": "In our tests on over 100 crystals, our DFT code's and VASP's mean charges of an element differed by 0.01 e in the median, and by about 0.3 e at most, in perchlorates, where our DFT code's match a calculation with all the electrons."}, "notes": ["A Bader charge is not an oxidation state: in a salt it's usually smaller, and in an alloy it also counts how the atoms share the space.", "Our own script averages the atoms' charges, and gives any maximum of the density on a bond between two like atoms of a non-metal or metalloid to those atoms.", "Electrons between the atoms, as in an electride, count as an atom's unless the density has a maximum there.", "The values leave out spin–orbit coupling."], "structure": {"cell": {"a": 4.276, "c": 12.051}, "sites": [["Ti", "2a", 0, 0, 0], ["Ir", "8g", 0, 0.5, 0.1268], ["Zn", "2b", 0, 0, 0.5], ["Zn", "4e", 0, 0, 0.2513]], "relaxed_in": "r²SCAN", "starting_structure": "a calculated one from the Alexandria database"}, "values": {"mean_charges_e": {"Ti": 1.64, "Ir": -0.84, "Zn": 0.58}, "mean_basin_volumes_Å3": {"Ti": 8.3, "Ir": 18.2, "Zn": 9.7}}, "ground_state": {"method": "r²SCAN", "program": "our DFT code", "energy_above_hull_meV_per_atom": 31, "magnetic_order": "none"}, "run_times": {"this_property": ["Our DFT code, r²SCAN single point with Bader charges (8 atoms, 800 k-points): 21 s on 4 vCPUs (AMD EPYC)."]}}